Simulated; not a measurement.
{"formula": "SrLuCuS3", "space_group": "Cmcm", "property": "relaxed structure and formation energy", "method": {"name": "r²SCAN", "program": "dft", "known_error": "On compounds other than oxides and halides in our tests, it missed measured formation enthalpies by 0.06 eV per atom and volumes by 1.6% on average. Its competing phases and elements may have used any of our builds. Put on one zero, their energies agreed within 0.13 meV per atom in nine of ten, but about one magnetic run in fifty ended in another state."}, "notes": ["A learned potential took the relaxation's first steps, and DFT finished it. No distortion of lower symmetry was looked for, except any that an order of spins or orbitals brings, so the crystal may be unstable against one.", "The hull is built from a list of measured and predicted phases of these elements, in the same method. Most of those were relaxed by a learned potential and then loosely by DFT, which in a few left the potential's cell as it was.", "In our tests the cohesive energies of 22 transition metals missed by 0.4 eV per atom on average, and a compound carries its elements' errors in proportion.", "A label such as S1 counts that element's sites, in the structure's order.", "r²SCAN puts Cu's and Ag's filled d levels too high, so such a compound's gap is typically 0.6 to 1.1 eV too narrow, and can close."], "values": {"formation_energy_eV_per_atom": -1.921, "energy_above_hull_meV_per_atom": 0, "cohesive_energy_eV_per_atom": 5.07, "band_gap_eV": 1.55, "gap_is_direct": false, "least_direct_gap_eV": 1.73, "density_g_per_cm3": 5.55, "volume_Å3_per_atom": 21.05, "magnetic_order": "none", "dimensions_of_bonding": 3, "is_polar": false, "nearest_neighbours_Å": {"Cu–S": 2.31, "Lu–S": 2.68, "Sr–S": 2.98}, "neighbours": {"Sr": "8 S (2 at 2.98, 4 at 3.09 and 2 at 3.48 Å) and 3 Cu (2 at 3.49 and 1 at 3.59 Å)", "Lu": "6 S (2 at 2.68 and 4 at 2.69 Å) and 4 Cu at 3.19 Å [LuS₆ octahedron]", "Cu": "4 S (2 at 2.31 and 2 at 2.36 Å) and 4 Lu at 3.19 Å [CuS₄ tetrahedron]", "S1": "2 Cu at 2.36 Å (111° apart), 2 Lu at 2.68 Å and 2 Sr at 2.98 Å", "S2": "1 Cu at 2.31 Å, 2 Lu at 2.69 Å and 3 Sr (2 at 3.09 and 1 at 3.48 Å)"}, "shortest_distances_of_other_pairs_Å": {"Sr–Sr": 3.89, "Lu–Lu": 3.89, "Cu–Cu": 3.89}, "lowest_mixture_of_other_formulas": [{"formula": "SrLu2S4", "space_group": "Pnma", "share_of_atoms": 0.583, "formation_energy_eV_per_atom": -2.414, "structure_is_from": "the Materials Project"}, {"formula": "Cu3S2", "space_group": "P-42_1m", "share_of_atoms": 0.208, "formation_energy_eV_per_atom": -0.267, "structure_is_by_analogy": true}, {"formula": "SrS", "space_group": "Fm-3m", "share_of_atoms": 0.167, "formation_energy_eV_per_atom": -2.464, "structure_is_from": "the Materials Project"}, {"formula": "Cu", "share_of_atoms": 0.042}], "energy_above_that_mixture_meV_per_atom": -46}, "measured": ["Measured at 298 K: a = 3.911 Å, b = 12.950 Å and c = 10.021 Å (Ruseikina et al., Acta Crystallographica C, 2019; COD 2021612). The relaxed volume is 0.5% smaller. In the measured cell, the relaxed fractional coordinates put every atom within 0.02 Å of its measured place.", "Measured: volume 21.15 Å³/atom (298 K, diffraction)."], "structure": {"cell": {"a": 3.889, "b": 12.977, "c": 10.01}, "sites": [["Sr", "4c", 0, 0.2518, 0.25], ["Lu", "4a", 0, 0, 0], ["Cu", "4c", 0, 0.5283, 0.25], ["S", "4c", 0, 0.9256, 0.25], ["S", "8f", 0, 0.3653, 0.5648]], "relaxed_in": "r²SCAN", "before_relaxation": {"source": "a measured one from the Crystallography Open Database", "space_group": "Cmcm", "cell": {"a": 3.911, "b": 12.95, "c": 10.021}, "sites": [["Sr", "4c", 0, 0.2522, 0.25], ["Lu", "4a", 0, 0, 0], ["Cu", "4c", 0, 0.5293, 0.25], ["S", "4c", 0, 0.9242, 0.25], ["S", "8f", 0, 0.3646, 0.5637]]}}, "notes_on_the_results": {"notes": ["Through its 8 S, Sr shares faces with 2 Sr, edges with 4 Sr, 6 Lu and 3 Cu, and corners with 4 Lu and 4 Cu. Through its 6 S, Lu shares edges with 6 Sr, 2 Lu and 4 Cu, and corners with 4 Sr and 2 Lu (Lu–S–Lu 138°). Through its 4 S, Cu shares edges with 3 Sr and 4 Lu, and corners with 4 Sr and 2 Cu (Cu–S–Cu 111°).", "The formation energy is relative to fcc Sr (ferromagnetic in r²SCAN, unlike the real metal; the moments lower that metal by about 8 meV per Sr atom), hcp Lu (ferromagnetic in r²SCAN, unlike the real metal; the moments lower that metal by about 25 meV per Lu atom), fcc Cu and orthorhombic S₈.", "An estimate puts this formula's other structure higher. It rests on a stored DFT result in the DFT code's r²SCAN+rVV10, shifted by a fit to the scale of the DFT code's r²SCAN. Only the shift depends on a structure that a learned potential relaxed. The nearest is in space group Pnma, and is estimated to lie about 5 meV per atom higher.", "The relaxed crystal is itself among the listed phases, one from the Materials Project, and the Materials Project or the COD lists a sample in its space group.", "No moments survive from a start with parallel spins.", "The band gap is indirect, from Γ to the zone-boundary point k = (0, 1, 0). The least direct gap lies at the zone-boundary point k = (0, 1, 0). Here k is in the reciprocal axes of the conventional cell."]}, "run_times": {"relaxation_and_ground_state": ["r²SCAN single point, 2 runs (12 atoms): 14 s (160 k-points) and 18 s (48 k-points, spin-polarised) on 4 vCPUs (AMD EPYC).", "r²SCAN relaxation (12 atoms, 48 k-points, 4 steps): 14 s on 4 vCPUs (AMD EPYC).", "r²SCAN single point with band energies, 2 runs (12 atoms, 48 k-points): 11 s (bands at 8 k-points) and 14 s (bands at 50 k-points) on 4 vCPUs (AMD EPYC).", "Together these used 4.7 vCPU-minutes."]}}